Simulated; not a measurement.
{"formula": "TaFe4Ir", "space_group": "F-43m", "property": "plasma frequency and Fermi velocity", "method": {"name": "r²SCAN", "program": "The DFT code and BoltzTraP2 26.3.1", "known_error": "In our tests on 28 metals, its plasma frequencies missed the measured ones by 13% in the median and were mostly too high, most of all in the magnets Fe and FeSn, at 1.7 and 2.6 times the measured."}, "notes": ["BoltzTraP2 interpolated the bands from 104 irreducible k-points. The sums over the Fermi surface are at 300 K, without spin–orbit coupling. The plasma frequency is Drude's, unscreened. All electrons are taken to have one mean free path λ, which isn't calculated. Correlations that make electrons heavier are left out.", "These are the figures of the magnetic order that is given, and can change much with that order.", "The remaining notes are on the crystal's structure and ground state.", "r²SCAN puts the magnetic metals Cr, Fe and Co too low in energy beside many of their compounds, so one that has been made can seem unstable, most of all where that element is among its competing phases.", "r²SCAN can give a metal moments that are too large, or that the real one lacks, and can choose the wrong order."], "structure": {"cell": {"a": 6.765}, "sites": [["Ta", "4a", 0, 0, 0], ["Fe", "16e", 0.6249, 0.6249, 0.6249], ["Ir", "4c", 0.25, 0.25, 0.25]], "relaxed_in": "r²SCAN", "starting_structure": "a calculated one from the Alexandria database"}, "values": {"plasma_frequency_eV": 2.94, "rms_fermi_velocity_1e5_m_per_s": 1.99, "resistivity_times_mean_free_path_1e-16_ohm_m2": 15.2, "spin_polarisation_of_current_percent": 58}, "ground_state": {"method": "r²SCAN", "program": "dft", "energy_above_hull_meV_per_atom": 63, "magnetic_order": "ferrimagnetic"}, "notes_on_the_results": {"notes": ["The mean plasma frequency is 2.61 eV for the majority spin and 1.35 eV for the minority spin, which add in squares. In these sums the two spins have 0.25 and 0.83 states per eV and atom, with root-mean-square velocities of 3.68 and 1.04 × 10⁵ m/s. With one relaxation time, the current's spin polarisation is 58%, in favour of the majority spin."]}, "run_times": {"this_property": ["r²SCAN single point with band energies, 2 runs (6 atoms, 11×11×11 k-mesh, spin-polarised): 19 s (bands at 45 k-points) and 19 s (bands at 104 k-points) on 4 vCPUs (AMD EPYC).", "r²SCAN single point with band energies (6 atoms, 11×11×11 k-mesh, bands at 320 k-points, spin-polarised): 21 s on 16 vCPUs (AMD EPYC).", "BoltzTraP2, band interpolation and Boltzmann transport, 2 runs (6 atoms, 12 bands): 9 s (45 irreducible k-points) and 9 s (104 irreducible k-points) on 4 vCPUs (AMD EPYC).", "Together these used 9.3 vCPU-minutes."]}}